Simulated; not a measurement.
{"formula": "V3Co2Pt2", "space_group": "Cmmm", "property": "magnetic ground state among collinear orders", "method": {"name": "r²SCAN", "program": "dft", "known_error": "On metals of V to Ni other than oxides and halides in our tests, it told rightly whether a magnet has a net moment or is an antiferromagnet in 82 of 96, made strong magnets' net moments 14% too large on average, and gave moments to 13 of 22 that have no magnetic order. Its competing phases and elements may have used any of our builds. Put on one zero, their energies agreed within 0.13 meV per atom in nine of ten, but about one magnetic run in fifty ended in another state."}, "notes": ["The moments are spins alone, and a site's is that within a sphere whose radius is about 0.4 of its atom's shortest bond.", "A label such as V1 counts that element's sites, in the structure's order.", "The values with spin–orbit coupling rest on a further run, with no atom moved and the spins started along c. All the others leave it out.", "The polarisation is averaged over about 0.1 eV.", "Moments that are too large can reverse the polarisation's sign, as they do in iron.", "r²SCAN puts the magnetic metals Cr, Fe and Co too low in energy beside many of their compounds, so one that has been made can seem unstable, most of all where that element is among its competing phases.", "In our tests r²SCAN made most magnetic metals' net moments too large, a few by over half. A weak moment can be several times too large, and even a large one may not be real."], "caution": "Some of these results are doubtful; see the notes after them.", "values": {"magnetic_order": "ferrimagnetic", "kind_of_order_is_decided_in_this_method": true, "net_moment_μB_per_formula_unit": 0.19, "magnetisation_T": 0.023, "site_moments_μB": {"V1": [1.19, -1.26], "V2": [1.36, 1.23], "Co": -1.48}, "spin_polarisation_at_fermi_level_percent": 22, "with_spin_orbit": {"sizes_of_spin_moments_μB": {"V": {"from": 1.17, "to": 1.36}, "Co": 1.47}, "net_spin_moment_μB_per_formula_unit": 0.21}, "without_it_on_the_same_k_points": {"sizes_of_spin_moments_μB": {"V": {"from": 1.19, "to": 1.37}, "Co": 1.48}, "net_spin_moment_μB_per_formula_unit": 0.22}, "list_of_orders": [{"order": "the ground state's order (spins opposed in none of the Co–Co pairs at 2.28 Å, all of the Co–V2 pairs at 2.53 Å, all of the V1–V1 pairs at 2.70 Å, half of the V1–V2 pairs at 2.92 Å and none of the V2–V2 pairs at 3.74 Å)", "energy_meV_per_magnetic_atom": -5.7}, {"order": "spins opposed in none of the Co–Co pairs at 2.28 Å, all of the Co–V2 pairs at 2.53 Å, none of the V1–V1 pairs at 2.70 Å, all of the V1–V2 pairs at 2.92 Å and none of the V2–V2 pairs at 3.74 Å", "energy_meV_per_magnetic_atom": 0}, {"order": "spins opposed in none of the Co–Co pairs at 2.28 Å, all of the Co–V2 pairs at 2.53 Å, none of the V1–V1 pairs at 2.70 Å, half of the V1–V2 pairs at 2.92 Å and none of the V2–V2 pairs at 3.74 Å", "energy_meV_per_magnetic_atom": 4.8}, {"order": "Co opposed to V (spins opposed in none of the Co–Co pairs at 2.28 Å, all of the Co–V2 pairs at 2.53 Å, none of the V1–V1 pairs at 2.70 Å, none of the V1–V2 pairs at 2.92 Å and none of the V2–V2 pairs at 3.74 Å)", "energy_meV_per_magnetic_atom": 9.3}, {"order": "spins opposed in all of the Co–Co pairs at 2.28 Å, half of the Co–V2 pairs at 2.53 Å, all of the V1–V1 pairs at 2.70 Å, none of the V1–V2 pairs at 2.92 Å and all of the V2–V2 pairs at 3.74 Å (0.2 to 1.2 μB on V and 1.0 μB on Co)", "energy_meV_per_magnetic_atom": 66}]}, "structure": {"cell": {"a": 3.791, "b": 18.216, "c": 2.686}, "sites": [["V", "2a", 0, 0, 0], ["V", "4i", 0, 0.1612, 0], ["Co", "4j", 0, 0.285, 0.5], ["Pt", "4j", 0, 0.4238, 0.5]], "relaxed_in": "r²SCAN", "starting_structure": "a calculated one from the Alexandria database"}, "ground_state": {"method": "r²SCAN", "program": "dft", "energy_above_hull_meV_per_atom": 123}, "notes_on_the_results": {"notes": ["By their coarse meshes of k-points, the list's energies can be several meV off.", "Spins are parallel out to 2.28 Å, and opposed in all of the Co–V2 pairs at 2.52 Å and in all at 2.62 Å.", "This is the lowest state found from 27 collinear starts. The list's distances and energies, per V or Co atom, are from rougher runs with fewer k-points, on the structure relaxed from parallel spins. With the two compared states relaxed and with the full k-points, this state lies 7.7 meV per V or Co atom below the state that a start with parallel spins led to. Some spins of a parallel start turned over by themselves, so there is no relaxed parallel state to compare with. The list leaves out further states.", "In its magnetic order, a distortion shifts atoms by up to 0.03 Å, which is averaged out in the structure that is given."]}}